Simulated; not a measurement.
{"formula": "MoRh4Ir", "space_group": "Cmmm", "property": "electric field gradients and quadrupole couplings", "method": {"name": "r²SCAN", "program": "dft", "known_error": "These runs use's own PAW data, which differ from the ground state's."}, "notes": ["The gradients are for atoms at rest. Vzz is the tensor's principal value of largest size. A coupling is the size of eQVzz/h, for the isotope's tabulated quadrupole moment Q (Stone, IAEA, INDC(NDS)-0833, 2021). A site's number counts its element's sites in the structure's order.", "Spin–orbit coupling is left out, which can move the gradients at and beside Ir. In our tests it moved some heavy elements' by next to nothing, and Bi's in Bi₂Se₃ by over half."], "caution": "Some of these results are doubtful; see the notes after them.", "structure": {"cell": {"a": 3.835, "b": 11.429, "c": 3.849}, "sites": [["Mo", "2a", 0, 0, 0], ["Rh", "4i", 0, 0.3392, 0], ["Rh", "4j", 0, 0.1642, 0.5], ["Ir", "2c", 0.5, 0, 0.5]], "relaxed_in": "r²SCAN", "starting_structure": "a calculated one from the Alexandria database"}, "values": {"sites": {"Mo": {"Vzz_1e21_V_per_m2": 0.71, "asymmetry": 0.62, "isotope": "95Mo", "quadrupole_coupling_size_MHz": 0.379, "highest_NQR_line_MHz": 0.107}, "Rh1": {"Vzz_1e21_V_per_m2": -1.77, "asymmetry": 1.0}, "Rh2": {"Vzz_1e21_V_per_m2": -1.2, "asymmetry": 0.56}, "Ir": {"Vzz_1e21_V_per_m2": -5.22, "asymmetry": 0.57, "Vzz_axis": "along b", "isotope": "191Ir", "quadrupole_coupling_size_MHz": 103, "highest_NQR_line_MHz": 54.2}}}, "ground_state": {"method": "r²SCAN", "program": "dft", "energy_above_hull_meV_per_atom": 7, "magnetic_order": "none"}, "notes_on_the_results": {"notes": ["By Löwdin's projections in the DFT code, Ir's d orbitals hold 7.82 electrons, and dxy + dx²−y² − (dxz + dyz)/2 − dz² is +0.01, with z along the axis of Vzz. These counts move charge from anions to cations, so they compare only between sites with like neighbours, and to about 0.03 electron. A positive imbalance makes Vzz more positive, but uneven p orbitals, which aren't counted, often outweigh it.", "The gradient at Ir is less sure than the known error says.", "At Mo, Rh1 and Rh2, a coarser mesh of k-points may change the gradient by up to a quarter, or by 0.04 × 10²¹ V/m² where it is small.", "Where the asymmetry is near 1, Vzz's sign and axis say little."]}, "run_times": {"this_property": ["r²SCAN single point with electric field gradients (6 atoms, 4,500 k-points): 88 s on 4 vCPUs (Intel Xeon).", "r²SCAN single point with electric field gradients on a coarser k-mesh as a check (6 atoms, 2,112 k-points): 51 s on 4 vCPUs (Intel Xeon).", "r²SCAN single point (6 atoms, 972 k-points): 23 s on 4 vCPUs (AMD EPYC).", "Together these used 11 vCPU-minutes."]}}